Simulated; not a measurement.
{"formula": "NiCoV4O12", "space_group": "P1", "property": "Bader charges", "method": {"name": "r²SCAN+U (U = 2.4 eV on Ni, 2.3 eV on Co and 1 eV on V), with Bader's analysis of the density", "program": "our DFT code", "known_error": "In our tests on over 100 crystals, our DFT code's and VASP's mean charges of an element differed by 0.01 e in the median, and by about 0.3 e at most, in perchlorates, where our DFT code's match a calculation with all the electrons."}, "notes": ["Sites are numbered by element in the order of the structure's list, and are given only where an element's atoms differ by 0.05 e or more.", "A Bader charge is not an oxidation state: in a salt it's usually smaller, and in an alloy it also counts how the atoms share the space.", "Our own script averages the atoms' charges, and gives any maximum of the density on a bond between two like atoms of a non-metal or metalloid to those atoms.", "The remaining notes are on the crystal's structure and ground state.", "In our tests on oxides, the gap in r²SCAN with a U missed measured ones by 0.5 eV on average, and was about as often too wide as too narrow.", "r²SCAN+U can choose the wrong magnetic order, or give one to a crystal that really has none.", "With a U, an order of the d orbitals can distort a crystal far more than it really does."], "caution": "The crystal's structure or ground state is in some doubt; see the notes after the results.", "structure": {"cell": {"a": 5.765, "b": 6.669, "c": 6.68, "alpha": 83.71, "beta": 74.64, "gamma": 74.41}, "sites": [["Ni", "1a", 0, 0, 0], ["Co", "1a", 0.4986, 0.1683, 0.8318], ["V", "1a", 0.008, 0.8795, 0.5273], ["V", "1a", 0.4943, 0.2857, 0.3044], ["V", "1a", 0.5063, 0.6967, 0.711], ["V", "1a", 0.9907, 0.4718, 0.1236], ["O", "1a", 0.0267, 0.9965, 0.2958], ["O", "1a", 0.1058, 0.2803, 0.9519], ["O", "1a", 0.1953, 0.4321, 0.2881], ["O", "1a", 0.3053, 0.7298, 0.5449], ["O", "1a", 0.384, 0.8893, 0.8815], ["O", "1a", 0.4777, 0.165, 0.5341], ["O", "1a", 0.527, 0.4655, 0.8295], ["O", "1a", 0.6135, 0.1167, 0.1107], ["O", "1a", 0.6935, 0.4533, 0.2708], ["O", "1a", 0.8043, 0.7149, 0.5659], ["O", "1a", 0.8947, 0.0502, 0.7195], ["O", "1a", 0.9715, 0.7039, 0.0074]], "relaxed_in": "r²SCAN+U (U = 2.4 eV on Ni, 2.3 eV on Co and 1 eV on V)", "starting_structure": "a calculated one from the Materials Project"}, "values": {"mean_charges_e": {"Ni": 1.44, "Co": 1.52, "V": 2.31, "O": -1.02}, "charges_of_unlike_sites_e": {"O1": -0.97, "O2": -1.04, "O3": -1.04, "O4": -1.04, "O5": -1.04, "O6": -0.98, "O7": -0.98, "O8": -1.04, "O9": -1.04, "O10": -1.05, "O11": -1.03, "O12": -0.97}, "mean_basin_volumes_Å3": {"Ni": 8.9, "Co": 9.2, "V": 7.4, "O": 15.6}}, "ground_state": {"method": "r²SCAN+U", "program": "our DFT code", "energy_above_hull_meV_per_atom": 0, "magnetic_order": "ferromagnetic", "kind_of_order_is_decided_in_this_method": false}, "notes_on_the_results": {"notes": ["The remaining notes are on the crystal's structure and ground state.", "The crystal's structure is within 0.1 Å of space group C2.", "The crystal's relaxation began in space group C2 with 18 atoms in the primitive cell, and didn't keep that symmetry.", "The magnetic order is undecided, since the lowest states are too close to rank with confidence.", "The gap depends on the order: in r²SCAN+U and on the same k-points, another state, with opposed spins and no net moment, has a gap that is 0.08 eV wider."]}, "run_times": {"this_property": ["Our DFT code, r²SCAN+U single point with Bader charges (18 atoms, 256 k-points, spin-polarised): 80 s on 16 vCPUs (AMD EPYC)."]}}